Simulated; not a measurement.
{"formula": "AgGaTeSe", "space_group": "Cc", "property": "point defect", "of": {"defect": "Ga vacancy"}, "method": {"name": "r²SCAN+rVV10 supercell at one k-point, searched from several starting structures in PBEsol, corrected for its size, and set against HSE06's band edges", "program": "VASP 6.6.1, with our DFT code for the band edges and the permittivity, and pydefect 0.10.1 for the correction", "known_error": "This sort of defect wasn't checked systematically, but donors' levels deeper than 0.1 eV were 0.4 eV from measured ones on average, and anion vacancies' 0.6 eV; formation energies were 0.5 eV off for Schottky and Frenkel pairs, nearly all in halides, and a like calculation of neutral oxygen vacancies was 0.8 eV off."}, "notes": ["Charges from +3 to −3 were calculated, in a supercell of 48 atoms whose images lie 11.2 Å apart. There, at one mean-value k-point, away from Γ, VASP relaxed 42 defect structures with PBEsol, and then, with r²SCAN+rVV10, the best at each charge that the defect held. A relaxation stops, often at its first step in the second functional, once it is predicted to gain under 4 meV more in the first or 8 meV in the second, and that gain is counted. One that runs out of steps may have up to 50 meV left. The size correction (after Kumagai and Oba) uses a static permittivity of 11.2 to 11.7 by axis.", "The remaining notes are on the crystal's structure and ground state.", "r²SCAN+rVV10 puts Cu's and Ag's filled d levels too high, so such a compound's gap is typically 0.6 to 1.1 eV too narrow, and can close."], "caution": "Some of these results are doubtful; see the notes after them.", "values": {"host_band_gap_eV": 1.29, "stable_charges": [1, -1, -2, -3], "further_charges_may_be_stable": true, "transition_levels": [{"charges": "+1/-1", "above_valence_band_eV": null, "below_conduction_band_eV": null}, {"charges": "-1/-2", "above_valence_band_eV": null, "below_conduction_band_eV": null}, {"charges": "-2/-3", "above_valence_band_eV": 1.07, "below_conduction_band_eV": 0.22}], "formation_energy_with_fermi_level_at_valence_band_top_eV": {"+3": 2.45, "+2": 2.34, "+1": 2.13, "-1": null, "-2": 2.87, "-3": 3.94}, "formation_energy_with_fermi_level_in_mid_gap_eV": 1.57, "growth_for_these_energies": {"favours_the_defect": "most", "chemical_potentials_from_elements_at_0_K_eV": {"Ga": -1.08}, "in_equilibrium_with": ["the phases into which the crystal would decompose, in its place", "elemental Te", "solid Ag₂Te from the Materials Project", "solid AgGaTe₂ from the Materials Project"]}, "opposite_growth": {"chemical_potentials_from_elements_at_0_K_eV": {"Ga": -0.72}, "in_equilibrium_with": ["the phases into which the crystal would decompose, in its place", "elemental Ag", "solid Ag₂Te from the Materials Project", "solid AgGaTe₂ from the Materials Project"], "adds_to_formation_energy_eV": 0.37}, "unpaired_electrons": {"+1": 0, "-1": 0, "-2": 1, "-3": 0}}, "structure": {"cell": {"a": 8.706, "b": 8.704, "c": 7.113, "beta": 126.12}, "sites": [["Ag", "4a", 0, 0.135, 0], ["Ga", "4a", 0.0229, 0.3848, 0.4991], ["Te", "4a", 0.152, 0.1351, 0.7505], ["Se", "4a", 0.1268, 0.3899, 0.2485]], "relaxed_in": "r²SCAN+rVV10", "starting_structure": "a calculated one from the Open Quantum Materials Database"}, "ground_state": {"method": "r²SCAN+rVV10", "program": "our DFT code", "energy_above_hull_meV_per_atom": 12, "magnetic_order": "none"}, "notes_on_the_results": {"notes": ["Aligned by the mean electrostatic potential, HSE06's valence-band top lies 0.30 eV below r²SCAN+rVV10's, and its conduction-band bottom 0.24 eV above r²SCAN+rVV10's, whose gap is 0.75 eV with the supercell's settings. These values leave out spin–orbit coupling, which narrows the ground state's gap by 0.09 eV. Unless it is said below, a deep level stays put while those edges move, so its depth changes by that edge's shift.", "It isn't clear whether one of its orbitals shifts with a band edge from r²SCAN to HSE06, which leaves its level (−1/−2) unsettled.", "At a charge of −3, its 2 nearest Se (at first 2.43 Å away) move about 0.15 Å inwards, and its 2 nearest Te (at first 2.61 Å away) move about 0.3 Å inwards. At a charge of −2, with one unpaired electron and 39% of the atoms' spin on one Te and one Se, its 2 nearest Se (at first 2.43 Å away) move about 0.15 Å inwards, and its 2 nearest Te (at first 2.61 Å away) move about 0.25 Å inwards. At a charge of −1, its 2 nearest Se (at first 2.43 Å away) move about 0.15 Å inwards, and its 2 nearest Te (at first 2.61 Å away) move about 0.25 Å inwards. At a charge of +1, one Te atom nearby moves 1.7 Å towards the site, and then has 1 Se at 2.68 Å, 1 Te at 2.86 Å and 1 Ga at 2.90 Å.", "At a charge of +3 it or the atoms near it can rearrange, but the best such structure that was found misses being stable by 0.32 eV where it comes nearest: one Te atom nearby moves 2.4 Å, into the empty site, and then has 2 Se at 2.62 Å and 1 Te at 2.80 Å.", "These energies put the crystal 12 meV per atom above its competing phases of other formulas, which is within the functional's error, so it is taken as level with them, which narrows the chemical potentials' range or fixes them.", "At a charge of −1 the defect can capture an electron from the conduction-band bottom, which frees 0.68 eV. Its luminescence isn't settled, since its level (−1/−2) turns on whether one of its orbitals moves with a band edge, which is in doubt, so these numbers are only for information. The atoms then move, by 3.6 amu^½ Å in mass-weighted distance, and give 0.07 eV to phonons, so the emission peaks at 0.62 eV. Of that relaxation, 0.03 eV is the correction for the cell's size, mostly for the ions' polarisation beyond it. The motion and its forces are only those within the cell. They relax too little within the cell for the phonons' energy to be told from noise, but by a classical estimate the band is 0.14 eV wide at half its height at 300 K. As it came, that energy is 16 meV, for a Huang–Rhys factor of 4.1, which is only for information. The two states' parabolas cross 1.4 eV up, which is the classical barrier to capture without light. Any error in HSE06's gap passes into these energies.", "At a charge of −1 or above, the vacancy's holes can bond the anions around it in many ways. So further starting structures brought those anions together, or moved one towards the empty site. The most promising new structures, if any, were also relaxed in r²SCAN+rVV10, and count where it finds them clearly lower. A still lower one isn't ruled out. That near the conduction-band bottom, and at so high a charge, (−2/−3) may not lie in the gap at all, given the error of the correction for the cell's size.", "These numbers aren't settled, and are only for information. With the Fermi level at the valence-band top, the formation energy came out at 2.26 eV at a charge of −1. Counted from the valence-band top, the runs put the level (+1/−1) at 0.06 eV and the level (−1/−2) at 0.61 eV.", "At a charge of +2, where it isn't stable, the last carriers may be the band's own, which only so small a cell holds near the defect. The size correction reaches 1.8 eV, so the energy at a charge of −3 is less sure. The level (−2/−3) lies inside r²SCAN's own conduction band, and would leave the gap if it moved with that edge to HSE06's. Only the nearest neighbours are listed, so longer bonds may be left out."]}, "run_times": {"this_property": ["Our DFT code, r²SCAN single point, 2 runs (8 atoms): 15 s (48 k-points) and 31 s (180 k-points) on 4 vCPUs (AMD EPYC).", "Our DFT code, r²SCAN single point with band energies (8 atoms, 5×5×5 k-mesh, bands at 171 k-points): 18 s on 16 vCPUs (AMD EPYC).", "Our DFT code, r²SCAN single point with band energies, 2 runs (8 atoms): 15 s (80 k-points, bands at 4 k-points) and 20 s (5×5×5 k-mesh, bands at 5 k-points) on 4 vCPUs (AMD EPYC).", "Our DFT code, HSE06 single point with band energies (8 atoms, 75 k-points, bands at 1 k-point): 1.8 min on 16 vCPUs (AMD EPYC).", "Our DFT code, HSE06 single point (8 atoms, 75 k-points): 94 s on 16 vCPUs (AMD EPYC).", "Our DFT code, r²SCAN DFPT Γ-point phonons, permittivity and Born charges with their ground state (8 atoms, 5×5×5 k-mesh, 294-point k-mesh for the density and further k-points of its own for the field's response): 3.2 min on 16 vCPUs (AMD EPYC).", "pydefect, finite-size charge corrections, 59 runs: 2 to 3 s each on 4 vCPUs (AMD EPYC), summing to 2.3 min.", "Its runs, timed or not, include those on the perfect crystal, and any on an element, but not those behind its hull of competing phases."]}}